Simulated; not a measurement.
{"formula": "Tb2O(SeO3)2", "space_group": "P4_2/ncm", "property": "elastic stiffness", "method": {"name": "r²SCAN, from the stresses under strains of about 1% with the atoms relaxed, at 0 K", "program": "our DFT code", "known_error": "In our tests of r²SCAN on semiconductors and insulators without moments, the bulk modulus was typically 6% from the measured one (167 crystals), and the shear modulus 4%, mostly too high (57)."}, "notes": ["The constants are the independent ones, in Voigt's notation, with x along a and y in the plane of a and b.", "The first three moduli are a polycrystal's, as Hill's means of Reuss's and Voigt's bounds, and they give the sound speeds and the Debye temperature. The hydrostatic bulk modulus is a single crystal's, in the limit of zero pressure. The minimum conductivity is Cahill's estimate of what vibrations alone would carry in the same solid fully disordered, at high temperature, and isn't the crystal's.", "An elastically stable crystal can still have unstable vibrations.", "With 4f held in the core, any softening from those electrons' order or their response to a strain is left out. In our tests on 19 such crystals of trivalent lanthanides, eight of them elements, the bulk modulus was typically 4% from the measured one.", "The remaining notes are on the crystal's structure and ground state.", "Tb is calculated as trivalent, with its 4f electrons held in the core, so their moment and levels are left out. Its PAW file is pslibrary's, regenerated with an added f projector that was set by agreement with VASP.", "Tb's filled 4f level can really lie above the anions' bands, and narrow the gap greatly.", "The gap in r²SCAN is usually too narrow, unless a real 4f level lies inside it."], "values": {"bulk_modulus_GPa": 115, "shear_modulus_GPa": 51.7, "young_modulus_GPa": 135, "poisson_ratio": 0.3, "elastically_stable": true, "elastic_constants_GPa": {"C11": 167, "C12": 106, "C13": 74.5, "C33": 192, "C44": 57.9, "C66": 61.1}, "density_g_per_cm3": 6.66, "hydrostatic_bulk_modulus_GPa": 115, "bulk_modulus_bounds_GPa": [115, 115], "shear_modulus_bounds_GPa": [49.9, 53.5], "universal_anisotropy_index": 0.36, "bulk_over_shear_modulus": 2.23, "young_moduli_along_x_y_z_GPa": [95.8, 95.8, 151], "linear_compressibilities_along_x_y_z_per_TPa": [2.85, 2.85, 3.0], "longitudinal_sound_speed_km_per_s": 5.26, "transverse_sound_speed_km_per_s": 2.79, "mean_sound_speed_km_per_s": 3.11, "debye_temperature_K": 391, "minimum_lattice_thermal_conductivity_W_per_m_K": 1.1}, "structure": {"origin_choice": 2, "cell": {"a": 10.602, "c": 5.218}, "sites": [["Tb", "8g", 0.1279, 0.8721, 0.5], ["Se", "8i", 0.128, 0.128, 0.0353], ["O", "4b", 0.75, 0.25, 0.75], ["O", "8i", 0.0648, 0.0648, 0.3079], ["O", "16j", 0.0024, 0.6794, 0.6269]], "relaxed_in": "r²SCAN", "starting_structure": "a measured one from the Crystallography Open Database"}, "ground_state": {"method": "r²SCAN", "program": "our DFT code", "energy_above_hull_meV_per_atom": 0, "magnetic_order_without_4f_moments": "none"}, "run_times": {"this_property": ["Our DFT code, r²SCAN relaxation in a fixed cell for the elastic constants, 5 runs (44 atoms, 32 k-points): from 24 s (4 steps) to 56 s (6 steps) on 16 vCPUs (AMD EPYC), summing to 3.5 min."]}}